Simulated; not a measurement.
{"step": "cyclo[C(CH3)(NCH3)N(CH3)Si]* → SiC(CH3)(NCH3)2*", "face": "Ni(111)", "about": "Part of a network of reactions for the thermal atomic layer deposition of Ni on itself. The slab was cut from the crystal at rev-vdW-DF2's lattice (a = 3.497 Å), and is 6.1 Å thick, with its lowest 50% of atoms held. It's a magnet in rev-vdW-DF2, with up to 0.7 μB on an atom, and the learned potentials that proposed its structures take no spin. In rev-vdW-DF2's tests of this slab with Cl, CO and an adatom, a finer k-mesh than the energies' moved an energy of adsorption by up to 0.01 eV (0.8%), a wider cell (where the site was the same) by 0.007 eV (0.4%), and more held layers by 0.01 eV (0.6%), where the percentages are of those energies' mean size. r²SCAN+rVV10 makes the clean slab a stronger magnet than rev-vdW-DF2 does (0.81 μB an atom against 0.65), and can stand apart on it: counted from CH₄ and H₂, it puts a C atom 0.48 eV higher, against at most 0.13 on the pure metals without spin.", "method": "Plane-wave PAW DFT in our DFT code. rev-vdW-DF2 made the structures and vibrations, from starts that learned potentials proposed, and r²SCAN+rVV10, optB88-vdW and RPBE are single points on those structures. optB88-vdW is close kin to rev-vdW-DF2, so their agreement shows little, and RPBE has no dispersion, so it binds large fragments too weakly. A star marks what is adsorbed. Each fragment is alone in its cell on a clean face, where a film that grows is crowded and rough. Energies are electronic, with no zero-point energy unless they say so. The slab is Ni64, with its lowest 32 atoms held, in a cell of 0.85 nm² by 25 Å, with a dipole correction. Its k-mesh is 2×2 shifted for structures and 3×3 shifted for energies, which are extrapolated from a Gaussian smearing of 0.2 eV. Each energy had a search for lower electronic states. rev-vdW-DF2's also tested for a magnet, and the other methods have spin only where it found one. Wavenumbers are with the slab held still, so by the reduced mass the stretch of a bond to one of its atoms is too low, by up to about half where that atom is much the lighter. Reactants and products are each at their lowest found, and apart, from runs that aren't among those timed here. Atoms count as bonded within 1.22 times the sum of their covalent radii plus 0.1 Å, and hollows of different stacking aren't told apart.", "search": "The learned potential PET-MAD began 36 scans and 80 guesses with the bonds half made, and refined the lowest. Another learned potential climbed from 32 copies of the lowest tops. A second search began from a low pose of cyclo[C(CH3)(NCH3)N(CH3)Si]* that DFT had relaxed. DFT tried 3 of the lowest paths, and a lower one may exist. Moves between sites and conformers are taken to be faster than the step. One calculator jumped between all these structures, which is the likely cause of any warning on its trajectory's energy.", "known_errors": ["Against 15 barriers of small molecules on Ru, Rh, Ir and NiAl, derived from measurements (three are those of functionals that match molecular beams, one of them RPBE), the mean absolute error was 0.41 eV (46% of the mean size) in rev-vdW-DF2, 0.50 (55%) in r²SCAN+rVV10, 0.35 (39%) in optB88-vdW and 0.16 (18%) in RPBE. On average rev-vdW-DF2 put the 7 from the gas 0.56 eV (77%) too low, the 5 splittings on the surface 0.29 eV (31%) too low and the 3 recombinations 0.28 eV (22%) too high. In rev-vdW-DF2, 29 differences between them of over 0.2 eV (0.87 on average) were 58% off, and 86% had the right sign. So rev-vdW-DF2 missed our pass mark (0.2 eV and 25%, with differences under 50% off and 85% right in sign). RPBE met it. Trends between faces are barely tested. No measured case had a halogen, a precursor or a large ligand, or was on Mo or a silicide.", "A random 162 steps were searched again on PET-MAD alone, about three times as hard and from another seed. In rev-vdW-DF2 its top was over 0.1 eV lower (about 14% of a typical barrier) in 24, and that much higher in 11. Only 10 of the lower ones were converged saddles that lead to the products, and those were at most 0.5 eV lower.", "As a test of the program alone, VASP made r²SCAN+rVV10 single points on the same structures for 1099 steps of smaller fragments without spin. Its barriers differed from our DFT code's by a mean 0.004 eV (0.6% of their mean size), and by at most 0.03."], "outcome": "On the lowest proposed path DFT couldn't converge this step's saddle, so the barrier is only an estimate, which may be too high or too low. The top is no stationary point: DFT relaxed it with its reacting coordinates held where PET-MAD's path was highest, and with springs on any other bond within the adsorbate that was about to part. Its distances from the slab were held too, as a first relaxation slid away from that point or was otherwise unsound. ", "reaction_energy_eV": {"rev-vdW-DF2": 1.17, "r²SCAN+rVV10": 1.19, "optB88-vdW": 1.17, "RPBE": 1.27, "range": "0.10 eV, 8% of their mean size (0.02 eV without RPBE)", "signs": "agree"}, "in_rev-vdW-DF2": {"apart": {"cyclo[C(CH3)(NCH3)N(CH3)Si]*": "N to 2 Ni; C to 1 Ni; Si to 4 Ni", "SiC(CH3)(NCH3)2*": "N to 2 Ni (×2); Si to 3 Ni"}, "at_the_top": {"bonds_to_the_slab_Å": {"N5–Ni(s)": [1.93, 2.06], "Si11–Ni(s)": [2.17, 2.21, 2.36], "N12–Ni(s)": [1.9]}, "own_bonds_Å": {"C1–N5": 1.48, "N5–C6": 1.42, "C6–C7": 1.52, "C6–Si11": 2.3, "C6–N12": 1.39, "Si11–N12": 2.21, "N12–C13": 1.48}, "bader_charge_e": 0.03, "bader_charges_e": {"C1": 0.29, "N5": -0.98, "C6": 0.63, "C7": 0.03, "Si11": 0.68, "N12": -1.08, "C13": 0.3}, "work_function_eV": {"clean": 5.33, "with_it": 3.72}, "d_band_centre_of_the_bonded_atoms_when_clean_eV": -1.46, "moment_of_the_cell_μB": {"clean": 41.45, "with_it": 39.9}, "largest_move_of_a_slab_atom_Å": 0.25, "wavenumbers_cm-1": "238i 191i 83 89 111 144 153 207 217 230 249 268 303 334 363 433 456 503 572 735 894 974 981 1032 1050 1060 1070 1108 1184 1258 1345 1370 1383 1391 1406 1420 1424 1433 1455 2807 2898 2918 2931 2964 2971 2995 3018 3053", "structure_Å": "C1 0.00 0.00 2.55; H2 -0.32 0.85 1.92; H3 -0.80 -0.13 3.29; H4 0.94 0.29 3.06; N5 0.20 -1.20 1.71; C6 0.70 -2.29 2.47; C7 0.43 -2.28 3.97; H8 0.64 -3.26 4.41; H9 1.06 -1.53 4.48; H10 -0.62 -2.04 4.16; Si11 0.12 -4.37 1.68; N12 1.81 -2.97 1.99; C13 2.75 -3.54 2.98; H14 2.28 -4.29 3.64; H15 3.19 -2.73 3.59; H16 3.55 -4.05 2.42; Ni(s) -1.22 -1.07 0.22; Ni(s) 1.18 -0.89 0.08; Ni(s) 1.19 -5.34 0.01; Ni(s) -0.13 -3.16 -0.12; Ni(s) -1.32 -5.29 0.05; Ni(s) 2.33 -3.09 0.17"}}, "notes": ["Past the top further bonds part, to give Me-amd* + Si*, so the path doesn't end at the equation's products, and any backward rate follows only from detailed balance."], "run_times": ["a search for a fragment's poses with the learned potential PET-MAD (80 atoms): 938 s on 16 vCPUs (AMD EPYC).", "a search for a step's saddles with the learned potential PET-MAD, 2 runs (80 atoms): 3,681 to 4,074 s each on 16 vCPUs (AMD EPYC, Intel Xeon).", "rev-vdW-DF2 search for a saddle and its ends in our DFT code, with the learned potential PET-MAD choosing the steps, 3 runs (80 atoms): 526 to 6,372 s each on 16 vCPUs (Intel Xeon).", "rev-vdW-DF2 relaxation of a slab in our DFT code (64 atoms): 78 s on 16 vCPUs (AMD EPYC).", "rev-vdW-DF2 single point on a slab in our DFT code, with a search for lower electronic states, 3 runs (64 to 80 atoms): 123 to 323 s each on 16 vCPUs (AMD EPYC, Intel Xeon).", "r²SCAN+rVV10 single point on a slab in our DFT code, with a search for lower electronic states, 2 runs (64 to 80 atoms): 625 to 859 s each on 16 vCPUs (AMD EPYC).", "optB88-vdW single point on a slab in our DFT code, with a search for lower electronic states, 2 runs (64 to 80 atoms): 198 to 463 s each on 16 vCPUs (AMD EPYC, Intel Xeon).", "RPBE single point on a slab in our DFT code, with a search for lower electronic states, 2 runs (64 to 80 atoms): 143 to 187 s each on 16 vCPUs (AMD EPYC, Intel Xeon).", "searches for saddles and their ends with a learned potential, and not DFT (80 atoms): 23 s on one shared H100.", "rev-vdW-DF2 relaxation of a held top in our DFT code, with the learned potential PET-MAD choosing the steps (80 atoms): 192 s on 16 vCPUs (Intel Xeon).", "rev-vdW-DF2 force constants of an adsorbate by finite differences in our DFT code, 3 runs (80 atoms): 711 to 2,550 s each on 16 vCPUs (AMD EPYC, Intel Xeon)."]}